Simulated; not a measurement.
{"formula": "SrUP2S8", "space_group": "P4_2/mbc", "property": "electric field gradients and quadrupole couplings", "method": {"name": "r²SCAN+rVV10", "program": "dft", "known_error": "In our tests on 74 crystals, none a known magnet or with a U, 83 quadrupole couplings lay typically 10% from the measured ones, but small ones can be far off, and in four salts with nearly degenerate d orbitals Fe's Mössbauer splittings were mostly 1.6 to 3 times too large."}, "notes": ["The gradients are for atoms at rest. Vzz is the tensor's principal value of largest size. A coupling is the size of eQVzz/h, for the isotope's tabulated quadrupole moment Q (Stone, IAEA, INDC(NDS)-0833, 2021). A site's number counts its element's sites in the structure's order.", "Spin–orbit coupling is left out, which can move the gradients at and beside U. In our tests it moved some heavy elements' by next to nothing, and Bi's in Bi₂Se₃ by over half.", "The remaining notes are on the crystal's structure and ground state.", "A partly filled 5f shell has several states in r²SCAN, and a calculation can end in one that is up to 0.1 eV per atom above the lowest, with another gap and another ranking of the magnetic orders.", "The ground state's moments on uranium are the spins alone, without the orbital moments that spin–orbit coupling brings. The real moments on uranium, and their order, may be quite different, or they may vanish.", "r²SCAN puts the filled 5f levels of uranium too high and the empty ones too low, so the real gap may be much wider than r²SCAN's.", "With spin–orbit coupling a gap in r²SCAN+rVV10 is usually too narrow, so it needn't be nearer the real one than the gap without.", "r²SCAN+rVV10 can choose the wrong magnetic order, or give one to a crystal that really has none."], "caution": "The crystal's structure or ground state is in some doubt; see the notes after the results.", "values": {"sites": {"Sr": {"Vzz_1e21_V_per_m2": 2.34, "asymmetry": 0.67, "isotope": "87Sr", "quadrupole_coupling_size_MHz": 17.2, "highest_NQR_line_MHz": 2.77}, "U": {"Vzz_1e21_V_per_m2": null}, "P": {"Vzz_1e21_V_per_m2": -1.76, "asymmetry": 0.21}, "S1": {"Vzz_1e21_V_per_m2": 15.8, "asymmetry": 0.27, "Vzz_axis": "at right angles to c (towards a neighbouring P)", "isotope": "33S", "quadrupole_coupling_size_MHz": 26.6, "highest_NQR_line_MHz": 13.5}, "S2": {"Vzz_1e21_V_per_m2": 19.1, "asymmetry": 0.02, "Vzz_axis": "at right angles to c (towards a neighbouring P)", "isotope": "33S", "quadrupole_coupling_size_MHz": 32.0, "highest_NQR_line_MHz": 16.0}, "S3": {"Vzz_1e21_V_per_m2": 16.4, "asymmetry": 0.18, "Vzz_axis": "towards a neighbouring P", "isotope": "33S", "quadrupole_coupling_size_MHz": 27.6, "highest_NQR_line_MHz": 13.9}}}, "structure": {"cell": {"a": 11.01, "c": 9.586}, "sites": [["Sr", "4d", 0, 0.5, 0.25], ["U", "4b", 0, 0, 0.25], ["P", "8h", 0.0359, 0.2376, 0], ["S", "8h", 0.136, 0.0793, 0], ["S", "8h", 0.1369, 0.389, 0], ["S", "16i", 0.0707, 0.7684, 0.1754]], "relaxed_in": "r²SCAN+rVV10", "starting_structure": "a calculated one from the Materials Project"}, "ground_state": {"method": "r²SCAN+rVV10", "program": "dft", "energy_above_hull_meV_per_atom": 0, "magnetic_order": "ferromagnetic", "kind_of_order_is_decided_in_this_method": false}, "notes_on_the_results": {"notes": ["In 10²¹ V/m², Vzz comes out as −9.77 (asymmetry 0.62) at U. That isn't given as a value, since the f shell may be partly filled, and this calculation can't be relied on for which of its orbitals are filled.", "The gradients are those of the magnetic state, whose order, uneven filling of the orbitals or slight distortion can give a site a gradient or an asymmetry that the structure's symmetry forbids. Where it makes a site's atoms differ, the largest is given. Vzz runs from +2.11 to +2.34 at Sr, from −9.77 to −9.22 at U and from −1.76 to −1.59 at P. An NQR line leaves out the hyperfine field of that order, which would split it.", "The remaining notes are on the crystal's structure and ground state.", "The magnetic order is undecided, since the lowest states are too close to rank with confidence.", "Relaxing the crystal in its magnetic order failed or led to another order, so its structure is not its own minimum.", "A distortion to a lower symmetry shifts atoms by up to 0.02 Å, which is averaged out in the structure that is given.", "The ground state's band edges weren't searched for again with spin–orbit coupling, so its gap with that may be too wide."]}, "run_times": {"this_property": ["r²SCAN+rVV10 single point with electric field gradients, with its SCF unconverged (96 atoms, 16 k-points, spin-polarised): 54 min on 16 vCPUs (AMD EPYC).", "r²SCAN+rVV10 single point with electric field gradients (96 atoms, 16 k-points, spin-polarised): 61 min on 16 vCPUs (AMD EPYC).", "r²SCAN+rVV10 single point, with its SCF unconverged (96 atoms, 16 k-points, spin-polarised): 45 min on 16 vCPUs (AMD EPYC).", "r²SCAN+rVV10 single point (96 atoms, 16 k-points, spin-polarised): 54 min on 32 vCPUs (AMD EPYC).", "Together these used 72 vCPU-hours."]}}